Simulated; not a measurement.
{"formula": "Y11Pd4Al9", "space_group": "Cmmm", "property": "orbital make-up of the electronic states", "method": {"name": "r²SCAN, with Löwdin's projections of the states", "program": "our DFT code", "known_error": "In our tests on 61 crystals, our DFT code and VASP agreed within 0.05 eV on a centre and 1 point on a share nine times in ten, but another choice of orbitals often changes a share by 10 to 60% of itself, and typically moves a centre by 0.1 eV, or by 0.3 for an early metal's d and 0.7 for a metal's p."}, "notes": ["Our DFT code projects the states on free atoms' orbitals, made orthogonal by Löwdin's method, and our own script averages over energy, so counts and shares are approximate.", "A shell's centre is the mean energy of the middle 80% of its filled states, over all its element's atoms, and its marks are the means around their 10% and 90% points. Its count includes its share of the bonds, so a formally empty shell has one too.", "Energies are from the Fermi level, and states are counted down to −12 eV, or −17 for Y 4d and Al 3p. A shell may have gaps between its marks, so its centre is a mean and needn't be a level. Weight in a distant band can pull a mark far out, and the centre too.", "Densities of states are of both spins, and are converged to about 5%, except beside narrow peaks and in dips. Those at the Fermi level are averaged over about 0.1 eV, so beside a steep edge they take in its tail.", "The rest of the states lies in shells that aren't named, such as most elements' outer s, or in no orbital, as between the atoms. Most metals' empty p shells aren't projected on, so their neighbours' counts and shares take in part of that weight.", "The d shell of Y is wide enough to take in part of the neighbours' states, so its weight in the filled states and at the Fermi level can be too high."], "values": {"filled_shells": {"Y 4d": {"electrons_per_atom": 2.1, "centre_eV": -2.12, "lower_mark_eV": -4.9, "upper_mark_eV": -0.3}, "Pd 4d": {"electrons_per_atom": 9.2, "centre_eV": -3.78, "lower_mark_eV": -4.5, "upper_mark_eV": -2.8}, "Al 3p": {"electrons_per_atom": 2.3, "centre_eV": -2.08, "lower_mark_eV": -4.8, "upper_mark_eV": -0.6}}, "states_at_the_fermi_level_per_eV_per_atom": 0.46, "mean_states_per_eV_per_atom_in_ranges_from_the_fermi_level": {"−1.5 to 0 eV": 0.59, "−0.3 to 0 eV": 0.49, "0 to 0.3 eV": 0.47, "0 to 1.5 eV": 0.59}, "shares_at_the_fermi_level_percent": {"Y 4d": 61, "Al 3p": 24, "Pd 4d": 4, "the rest": 11}, "states_at_the_fermi_level_per_eV_per_atom_of_its_element": {"Y 4d": 0.61, "Pd 4d": 0.1, "Al 3p": 0.29}}, "structure": {"cell": {"a": 14.148, "b": 21.29, "c": 3.601}, "sites": [["Y", "2a", 0, 0, 0], ["Y", "4g", 0.3054, 0, 0], ["Y", "4i", 0, 0.1624, 0], ["Y", "4i", 0, 0.3708, 0], ["Y", "8p", 0.2371, 0.1733, 0], ["Pd", "8q", 0.1554, 0.3976, 0.5], ["Al", "2c", 0.5, 0, 0.5], ["Al", "8q", 0.1007, 0.2659, 0.5], ["Al", "8q", 0.1472, 0.0687, 0.5]], "relaxed_in": "r²SCAN", "starting_structure": "a calculated one from the Alexandria database"}, "ground_state": {"method": "r²SCAN", "program": "our DFT code", "energy_above_hull_meV_per_atom": 13, "magnetic_order": "none"}, "notes_on_the_results": {"notes": ["Within 1.5 eV of the Fermi level the density of states, per eV and atom and averaged over about 0.1 eV, is highest (0.82) at the upper end of that range. Within 1.5 eV of the Fermi level it is lowest (0.45) at +0.05 eV."]}, "run_times": {"this_property": ["Our DFT code, r²SCAN single point with density of states (24 atoms, 90 k-points, 648-point k-mesh for the density of states): 83 s on 16 vCPUs (AMD EPYC)."]}}